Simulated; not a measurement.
{"formula": "Hf2ZrNi4Bi4", "space_group": "I-42m", "property": "refractive index and optical absorption", "method": {"name": "r²SCAN by independent particles, moved to HSE06's gap, without excitons, local fields, phonons or spin–orbit coupling", "program": "dft", "known_error": "In our tests on 54 crystals with direct gaps over 1.2 eV, it missed the refractive index measured below the gap by 3% on average, while Abbe numbers were about a quarter too high, and absorption near the edge was often only half the measured."}, "notes": ["If p, d or f levels of Bi form a band edge, spin–orbit coupling mixes them, which can brighten a weak or forbidden transition, though not one that parity forbids.", "The onsets share the error of HSE06's gap. In our tests on eight compounds of Cr, Fe, Co or Ni without moments, HSE06's gap was always wider than the measured one, by 0.5 to 2.3 eV, about as much as it lay above plain r²SCAN's.", "Coordinates of k are in the reciprocal axes of the conventional cell."], "caution": "Some of these results are doubtful; see the notes after them.", "structure": {"cell": {"a": 6.191, "c": 12.17}, "sites": [["Hf", "4d", 0, 0.5, 0.25], ["Zr", "2a", 0, 0, 0], ["Ni", "8i", 0.2347, 0.2347, 0.1311], ["Bi", "4c", 0, 0.5, 0], ["Bi", "4e", 0, 0, 0.2686]], "relaxed_in": "r²SCAN", "starting_structure": "a calculated one from the Open Quantum Materials Database"}, "values": {"refractive_index_at_long_wavelengths": 4.45, "electronic_permittivity": 19.8, "refractive_index_at_589_nm": 4.96, "refractive_index_at_589_nm_by_polarisation": {"across c": 5.12, "along c": 4.64}, "birefringence_at_long_wavelengths": 0.075, "birefringence_at_589_nm": 0.481, "abbe_number": null, "onset_of_direct_absorption_at_1_per_μm_eV": 1.2, "onset_above_band_gap_eV": 0.54, "onset_of_direct_absorption_at_10_per_μm_eV": 1.43, "direct_absorption_at_589_nm_per_μm": 63, "efficiency_of_an_ideal_solar_cell_0.5_μm_thick_by_direct_absorption_percent": 14.0}, "ground_state": {"method": "r²SCAN", "program": "dft", "energy_above_hull_meV_per_atom": 0, "magnetic_order": "none"}, "notes_on_the_results": {"notes": ["Every transition is moved up by 0.10 eV, which makes the least direct gap 1.17 eV, as in HSE06. The band gap in HSE06 is 0.67 eV, and without phonons nothing is absorbed between the two.", "The transition across r²SCAN's least direct gap, at a point near k = (0.13, 0.13, 0), is weak: its Kane energy 2|p|²/m is 0.08 eV, as a mean over polarisations (0.12 across c and 0.00 along c). The first transition at that point whose mean Kane energy is 1 eV or more lies 0.62 eV higher.", "The polarisations' onsets lie close together: their spread, from where one reaches 1 per μm to where all do, is 0.06 eV.", "Up to 8 eV, the mean ε₂, smoothed by 0.1 eV, has a peak of 27 at 2.1 eV.", "Light of 589 nm lies above the direct gap, so the index there is the real part of a complex one, which we haven't tested and which can change fast with the wavelength. The mean index doesn't rise from 656 nm to 486, where it is 5.62 and 4.03, so it has no Abbe number.", "Sunlight (AM1.5G) offers 61.1 mA/cm² above the band gap of 0.67 eV, of which a film 500 nm thick on a mirror, with no reflection at its front, absorbs 39.9 by direct transitions. With only the radiative loss of a perfect absorber with that gap, a film's efficiency would be 14.0%. With so indirect a gap a real film also absorbs with a phonon's help, as silicon does, and could be far more efficient.", "Spin–orbit coupling, which is left out, narrows the least direct gap by 0.09 eV, and may move the onsets by as much.", "The remaining notes are on the crystal's structure and ground state.", "Spin–orbit coupling narrows the gap in r²SCAN little, if at all. In our tests on such compounds of Pb, Bi or Po, that gap was typically 20 to 30% narrower than HSE06's, which may itself be too wide."]}, "run_times": {"this_property": ["HSE06 single point with band energies (11 atoms, 75 k-points, bands at 7 k-points): 44 s on 16 vCPUs (AMD EPYC).", "r²SCAN single point with independent-particle optics (11 atoms, 147 k-points, 178 bands, k·p interpolation between the k-points): 2.5 min on 4 vCPUs (AMD EPYC).", "r²SCAN single point with independent-particle optics (11 atoms, 147 k-points, 1 k-point for the optics, 52 empty bands): 38 s on 4 vCPUs (AMD EPYC).", "Together these used 24 vCPU-minutes."]}}